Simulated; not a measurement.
{"formula": "BeSiAsP", "space_group": "I2_12_12_1", "property": "infrared spectrum", "method": {"name": "r²SCAN, from the harmonic vibrations at Γ and the Born charges", "program": "dft", "known_error": "In our tests of r²SCAN on 200 measured infrared and Raman lines of 41 crystals, half of the frequencies were within 1.6% and nine in ten within 7%, soft ones worst, but no intensity was compared with a measurement."}, "notes": ["By symmetry, the optical modes are 4A, seen in Raman spectra alone; and 5B1 + 6B2 + 6B3, seen in both Raman and infrared spectra.", "Only a few kinds of bond are examined in naming a mode's motion, so it may also stretch others.", "The lines are at their harmonic, transverse frequencies. Stability away from Γ wasn't calculated. Intensities are areas, averaged over directions and for a mole of the formula as it's written. A relative one has the largest as 100, and is null where symmetry forbids the line. Brackets give the direction of the field that is absorbed. Only the main shares of the kinetic energy are given.", "The remaining notes are on the crystal's structure and ground state.", "The gap in r²SCAN is typically 20 to 30% too narrow, by our tests."], "caution": "Some of these results are doubtful; see the notes after them.", "values": {"infrared_active_lines": 17, "strongest_line_cm-1": 546, "its_intensity_km_per_mol": 267, "total_intensity_km_per_mol": 1101, "highest_polar_longitudinal_frequency_cm-1": 580, "lines": [{"frequency_cm-1": 161, "symmetry": "B2 (∥ b)", "relative_intensity": 0, "raman_active": true, "kinetic_energy": "As 42%, P 34%, Si 18%"}, {"frequency_cm-1": 164, "symmetry": "B3 (∥ a)", "relative_intensity": 0, "raman_active": true, "kinetic_energy": "P 41%, As 29%, Si 22%"}, {"frequency_cm-1": 169, "symmetry": "B2 (∥ b)", "relative_intensity": 0, "raman_active": true, "kinetic_energy": "As 79%"}, {"frequency_cm-1": 186, "symmetry": "B1 (∥ c)", "relative_intensity": 4, "raman_active": true, "kinetic_energy": "As 83%"}, {"frequency_cm-1": 189, "symmetry": "A", "relative_intensity": null, "raman_active": true, "kinetic_energy": "As 83%"}, {"frequency_cm-1": 247, "symmetry": "B3 (∥ a)", "relative_intensity": 3, "raman_active": true, "kinetic_energy": "P 73%, Si 18%"}, {"frequency_cm-1": 295, "symmetry": "B1 (∥ c)", "relative_intensity": 5, "raman_active": true, "kinetic_energy": "P 70%"}, {"frequency_cm-1": 298, "symmetry": "A", "relative_intensity": null, "raman_active": true, "kinetic_energy": "P 63%, Si 20%"}, {"frequency_cm-1": 304, "symmetry": "B1 (∥ c)", "relative_intensity": 2, "raman_active": true, "kinetic_energy": "As 46%, P 42%"}, {"frequency_cm-1": 413, "symmetry": "B2 (∥ b)", "relative_intensity": 11, "raman_active": true, "kinetic_energy": "Si 79%, As 19%"}, {"frequency_cm-1": 415, "symmetry": "B3 (∥ a)", "relative_intensity": 7, "raman_active": true, "kinetic_energy": "Si 83%"}, {"frequency_cm-1": 439, "symmetry": "A", "relative_intensity": null, "raman_active": true, "kinetic_energy": "Si 61%, P 33%"}, {"frequency_cm-1": 447, "symmetry": "B1 (∥ c)", "relative_intensity": 30, "raman_active": true, "kinetic_energy": "P 48%, Si 43%"}, {"frequency_cm-1": 451, "symmetry": "B2 (∥ b)", "relative_intensity": 14, "raman_active": true, "kinetic_energy": "Si 63%, Be 19%, P 17%"}, {"frequency_cm-1": 465, "symmetry": "B3 (∥ a)", "relative_intensity": 19, "raman_active": true, "kinetic_energy": "Si 51%, P 38%"}, {"frequency_cm-1": 510, "symmetry": "B3 (∥ a)", "relative_intensity": 19, "raman_active": true, "kinetic_energy": "Be 90%", "motion": "stretches Be–As"}, {"frequency_cm-1": 511, "symmetry": "B2 (∥ b)", "relative_intensity": 10, "raman_active": true, "kinetic_energy": "Be 85%", "motion": "stretches Be–As and Be–P"}, {"frequency_cm-1": 546, "symmetry": "B2 (∥ b)", "relative_intensity": 100, "raman_active": true, "kinetic_energy": "Be 80%", "motion": "stretches Be–As and Be–P"}, {"frequency_cm-1": 550, "symmetry": "B3 (∥ a)", "relative_intensity": 90, "raman_active": true, "kinetic_energy": "Be 77%, P 20%", "motion": "stretches Be–P"}, {"frequency_cm-1": 561, "symmetry": "B1 (∥ c)", "relative_intensity": 99, "raman_active": true, "kinetic_energy": "Be 77%, P 16%", "motion": "stretches Be–P and Be–As"}, {"frequency_cm-1": 572, "symmetry": "A", "relative_intensity": null, "raman_active": true, "kinetic_energy": "Be 88%", "motion": "stretches Be–As and Be–P"}]}, "structure": {"cell": {"a": 5.221, "b": 5.233, "c": 10.416}, "sites": [["Be", "4c", 0, 0.25, 0.119], ["Si", "4c", 0, 0.25, 0.6213], ["As", "4a", 0.7692, 0, 0.25], ["P", "4b", 0.25, 0.0107, 0]], "relaxed_in": "r²SCAN", "starting_structure": "a calculated one from the Open Quantum Materials Database"}, "ground_state": {"method": "r²SCAN", "program": "dft", "energy_above_hull_meV_per_atom": 8, "magnetic_order": "none"}, "notes_on_the_results": {"notes": ["The second strongest line, at 561 cm⁻¹, is 99% as strong as the strongest, so a small error could make them change places.", "The Born charges, as means over directions and each element's atoms, are 1.11 for Be, 1.87 for Si, −1.34 for As and −1.63 for P."]}, "run_times": {"this_property": ["r²SCAN DFPT Γ-point phonons, permittivity and Born charges with their ground state (8 atoms, 144 k-points, 9×9×9 k-mesh for the density and further k-points of its own for the field's response): 36 s on 16 vCPUs (AMD EPYC)."]}}